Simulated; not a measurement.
{"formula": "NaLi3ZnTeO6", "space_group": "C2", "property": "effective masses", "method": {"name": "r²SCAN without spin–orbit coupling or phonons, as the bare bands' conductivity masses, averaged over each edge's carriers at 300 K", "program": "The DFT code and BoltzTraP2 26.3.1", "known_error": "We have no test on bands as narrow as its holes', whose masses depend strongly on the functional, and whose real carriers often hop as small polarons, while in our tests the electrons' masses of 12 semiconductors were 8% off HSE06's."}, "notes": ["A carrier's mass is the harmonic mean over directions.", "The distance to the next band is the least at one k-point, among the states within 0.1 eV of the edge.", "Coordinates of k are in the reciprocal axes of the conventional cell.", "The remaining notes are on the crystal's structure and ground state.", "The gap in r²SCAN is typically 20 to 30% too narrow, by our tests."], "caution": "Some of these results are doubtful; see the notes after them.", "values": {"electron_mass_mₑ": 0.52, "electron_masses_by_direction_mₑ": {"at 16° from the normal to the bc plane": 0.49, "along b": 0.51, "at 16° from c": 0.58}, "electron_density_of_states_mass_mₑ": 0.51, "effective_density_of_conduction_states_at_300_K_per_cm3": 9.2e+18, "conduction_bottom_at": "Γ", "distance_to_the_next_conduction_band_eV": 3.5, "hole_mass_mₑ": 6.0, "hole_masses_by_direction_mₑ": {"along [10−1]": 5.1, "along b": 6.6, "along [101]": 6.7}, "hole_density_of_states_mass_mₑ": 12, "effective_density_of_valence_states_at_300_K_per_cm3": 1e+21, "valence_top_at": "zone-boundary point k = (0, 0, 0.5)", "distance_to_the_next_valence_band_eV": 0.01}, "structure": {"cell": {"a": 5.232, "b": 9.129, "c": 5.312, "beta": 109.96}, "sites": [["Na", "2a", 0, 0, 0], ["Li", "2a", 0, 0.3331, 0], ["Li", "2a", 0, 0.6809, 0], ["Li", "2b", 0, 0.8485, 0.5], ["Zn", "2b", 0, 0.5194, 0.5], ["Te", "2b", 0, 0.1861, 0.5], ["O", "4c", 0.2193, 0.3359, 0.731], ["O", "4c", 0.231, 0.1879, 0.2826], ["O", "4c", 0.2397, 0.037, 0.7182]], "relaxed_in": "r²SCAN", "starting_structure": "a calculated one from the Open Quantum Materials Database"}, "ground_state": {"method": "r²SCAN", "program": "dft", "energy_above_hull_meV_per_atom": 6, "magnetic_order": "none"}, "notes_on_the_results": {"notes": ["HSE06 puts the valence top near k = (0.54, 0, −0.64), so the holes' masses may differ from these."]}, "run_times": {"this_property": ["r²SCAN single point with band energies, 4 runs (12 atoms, 100 k-points): from 15 s (bands at 150 k-points) to 19 s (bands at 320 k-points) on 16 vCPUs (Intel Xeon), summing to 66 s.", "r²SCAN single point with band energies, 2 runs (12 atoms, 100 k-points): 14 s (bands at 1 k-point) and 31 s (bands at 110 k-points) on 4 vCPUs (Intel Xeon).", "BoltzTraP2, band interpolation and Boltzmann transport (12 atoms, 3 bands, 522 irreducible k-points): 9 s on 4 vCPUs (AMD EPYC).", "Together these used 21 vCPU-minutes."]}}